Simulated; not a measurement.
{"formula": "MgV2Pt9", "space_group": "P4/mmm", "property": "magnetic ground state among collinear orders", "method": {"name": "r²SCAN", "program": "dft", "known_error": "On metals of V to Ni other than oxides and halides in our tests, it told rightly whether a magnet has a net moment or is an antiferromagnet in 82 of 96, made strong magnets' net moments 14% too large on average, and gave moments to 13 of 22 that have no magnetic order. Its competing phases and elements may have used any of our builds. Put on one zero, their energies agreed within 0.13 meV per atom in nine of ten, but about one magnetic run in fifty ended in another state."}, "notes": ["The moments are spins alone, and a site's is that within a sphere whose radius is about 0.4 of its atom's shortest bond.", "A label such as Pt3 counts that element's sites, in the structure's order.", "The values with spin–orbit coupling rest on a further run, with no atom moved and the spins started along c. All the others leave it out.", "Plain r²SCAN's moments in the antiferromagnetic metals that we tested were about right where the measured ones are large, but 1 to 2 μB too high where those are about 2 μB or less. Plain r²SCAN also gives moments, small or large, to many metals that have no magnetic order."], "caution": "Some of these results are doubtful; see the notes after them.", "structure": {"cell": {"a": 3.895, "c": 11.767}, "sites": [["Mg", "1a", 0, 0, 0], ["V", "2g", 0, 0, 0.3292], ["Pt", "1c", 0.5, 0.5, 0], ["Pt", "2e", 0, 0.5, 0.5], ["Pt", "2h", 0.5, 0.5, 0.3354], ["Pt", "4i", 0, 0.5, 0.1718]], "relaxed_in": "r²SCAN", "starting_structure": "a calculated one from the Alexandria database"}, "values": {"magnetic_order": "antiferromagnetic", "kind_of_order_is_decided_in_this_method": true, "net_moment_μB_per_formula_unit": 0.0, "site_moments_μB": {"V": [1.4, -1.4], "Pt3": [0.04, -0.04], "Pt4": [0.03, -0.03]}, "with_spin_orbit": {"sizes_of_spin_moments_μB": {"V": 1.37}}, "without_it_on_the_same_k_points": {"sizes_of_spin_moments_μB": {"V": 1.38}}, "list_of_orders": [{"order": "the ground state's order (spins opposed in none of the V–V pairs at 3.90 Å, all at 4.01 Å and all at 7.74 Å)", "energy_meV_per_magnetic_atom": -10.5}, {"order": "spins opposed in none of the V–V pairs at 3.90 Å, all at 4.01 Å and none at 7.74 Å", "energy_meV_per_magnetic_atom": -2.9}, {"order": "spins opposed in none of the V–V pairs at 3.90 Å, none at 4.01 Å and all at 7.74 Å", "energy_meV_per_magnetic_atom": -2.2}, {"order": "parallel spins", "energy_meV_per_magnetic_atom": 0}, {"order": "spins opposed in all of the V–V pairs at 3.90 Å, all at 4.01 Å and all at 7.74 Å", "energy_meV_per_magnetic_atom": 27}]}, "ground_state": {"method": "r²SCAN", "program": "dft", "energy_above_hull_meV_per_atom": 0}, "notes_on_the_results": {"notes": ["By their coarse meshes of k-points, the list's energies can be several meV off.", "Spins are parallel out to 3.90 Å, and opposed in all of the V–V pairs at 4.02 Å and in none at 5.51 Å. The spins form alternating (001) layers, 4.0 to 7.7 Å apart.", "This is the lowest state found from 13 collinear starts. The list's distances and energies, per V, are from rougher runs with fewer k-points, on the structure relaxed from parallel spins. With the two compared states relaxed and with the full k-points, this state lies 14.0 meV per V below parallel spins. The list leaves out further states, from +33 up."]}}